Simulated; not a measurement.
{"formula": "Zr9Mo4Co", "space_group": "P6_3/mmc", "property": "plasma frequency and Fermi velocity", "method": {"name": "r²SCAN", "program": "The DFT code and BoltzTraP2 26.3.1", "known_error": "In our tests on 28 metals, its plasma frequencies missed the measured ones by 13% in the median and were mostly too high, most of all in the magnets Fe and FeSn, at 1.7 and 2.6 times the measured."}, "notes": ["BoltzTraP2 interpolated the bands from 4048 irreducible k-points. The sums over the Fermi surface are at 300 K, without spin–orbit coupling. The plasma frequency is Drude's, unscreened. All electrons are taken to have one mean free path λ, which isn't calculated. Correlations that make electrons heavier are left out.", "The remaining notes are on the crystal's structure and ground state.", "r²SCAN puts the magnetic metals Cr, Fe and Co too low in energy beside many of their compounds, so one that has been made can seem unstable, most of all where that element is among its competing phases."], "structure": {"cell": {"a": 8.804, "c": 8.382}, "sites": [["Zr", "6h", 0.5425, 0.085, 0.25], ["Zr", "12k", 0.2012, 0.4024, 0.0589], ["Mo", "2a", 0, 0, 0], ["Mo", "6h", 0.8902, 0.7804, 0.25], ["Co", "2c", "1/3", "2/3", 0.25]], "relaxed_in": "r²SCAN", "starting_structure": "a calculated one from the Materials Project"}, "values": {"plasma_frequency_eV": 1.96, "rms_fermi_velocity_1e5_m_per_s": 1.84, "resistivity_times_mean_free_path_1e-16_ohm_m2": 26.4, "lowest_plasma_frequency_eV": 1.9, "highest_plasma_frequency_eV": 2.07, "resistivity_times_mean_free_path_along_best_axis_1e-16_ohm_m2": 23.7, "resistivity_times_mean_free_path_along_worst_axis_1e-16_ohm_m2": 28.0}, "ground_state": {"method": "r²SCAN", "program": "dft", "energy_above_hull_meV_per_atom": 6, "magnetic_order": "none"}, "notes_on_the_results": {"notes": ["The plasma frequency is 1.90 eV in the ab plane and 2.07 along c, with a root mean square of 1.96. On their own k-mesh, these sums have 0.87 states per eV and atom at the Fermi level.", "The resistivity times λ is 28.0 × 10⁻¹⁶ Ω m² in the ab plane and 23.7 along c, with a harmonic mean of 26.4."]}, "run_times": {"this_property": ["r²SCAN single point with band energies, 13 runs (28 atoms, 5×5×5 k-mesh): from 25 s (bands at 24 k-points) to 9.1 min (bands at 506 k-points) on 16 vCPUs, summing to 29 min.", "r²SCAN single point with band energies, 10 runs (28 atoms, 5×5×5 k-mesh): from 4 s (bands at 96 k-points) to 7 s (bands at 506 k-points) on one H100 GPU, summing to 55 s.", "BoltzTraP2, band interpolation and Boltzmann transport, 6 runs (28 atoms): from 4 s (17 bands, 96 irreducible k-points) to 35 s (18 bands, 1,547 irreducible k-points) on 4 vCPUs (Intel Xeon), summing to 65 s.", "BoltzTraP2, band interpolation and Boltzmann transport (28 atoms, 18 bands, 4,048 irreducible k-points): 1.9 min on 32 vCPUs (Intel Xeon).", "Together these used 8.8 vCPU-hours and 55 s of an H100."]}}